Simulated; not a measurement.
{"formula": "Zr3Zn3N", "space_group": "Fd-3m", "property": "core-level shift in X-ray photoemission", "of": {"line": "Zn 2p", "reference": "zinc, in space group 194"}, "method": {"name": "r²SCAN without spin–orbit coupling, with a core electron lifted to the Fermi level on one atom in a supercell of 28 atoms, and the valence electrons relaxed (ΔSCF). Our own script subtracts the reference crystal's result", "program": "VASP 6.6.1", "known_error": "In our tests on 43 lines of metals it missed the measured shifts by 0.3 eV on average, and Pd's and Pt's in intermetallics were about 0.6 too high."}, "notes": ["The sites of Zn are numbered as the structure lists them, and a value without a site is the mean over its atoms.", "A positive shift is a higher binding energy than the reference's. The initial-state part is from the level's depth in the ground state, and the screening part is positive where the hole is screened less well than in the reference. Satellites, vibrations and surfaces are left out.", "The level's depth is from the crystal's own cell, and the screening part from two runs of the supercell with the same settings, with the hole and without. There the hole's atom is a species of its own, and the others may have softer PAW files.", "The reference was calculated at its measured structure."], "values": {"binding_energy_from_the_fermi_level_eV": 1021.23, "binding_energy_shift_eV": -0.57, "initial_state_part_eV": -0.36, "screening_part_eV": -0.21, "binding_energy_from_the_fermi_level_by_site_eV": {"Zn1": 1021.24, "Zn2": 1021.22}, "binding_energy_shift_by_site_eV": {"Zn1": -0.56, "Zn2": -0.58}, "initial_state_part_by_site_eV": {"Zn1": -0.35, "Zn2": -0.36}, "screening_part_by_site_eV": {"Zn1": -0.21, "Zn2": -0.21}, "counted_from": "the Fermi level", "reference_counted_from": "the Fermi level"}, "structure": {"origin_choice": 2, "cell": {"a": 12.082}, "sites": [["Zr", "48f", 0.4376, 0.125, 0.125], ["Zn", "16c", 0, 0, 0], ["Zn", "32e", 0.2051, 0.2051, 0.2051], ["N", "16d", 0.5, 0.5, 0.5]], "relaxed_in": "r²SCAN", "starting_structure": "a calculated one from the Materials Project"}, "ground_state": {"method": "r²SCAN", "program": "our DFT code", "energy_above_hull_meV_per_atom": 0, "magnetic_order": "none"}, "run_times": {"this_property": ["VASP, r²SCAN ground state with its core levels, 2 runs: 24 s (2 atoms, 8,750 k-points) and 5.2 min (28 atoms, 6×6×6 k-mesh) on 16 vCPUs.", "VASP, r²SCAN ΔSCF core-level binding energy from a ground state and a core-hole run, 3 runs (4×4×4 k-mesh): from 4.0 min to 4.3 min (both of those: 28 atoms) on 16 vCPUs, summing to 13 min.", "Together these used 4.9 vCPU-hours.", "Its runs, timed or not, include those on its reference."]}}